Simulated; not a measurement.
{"formula": "TlInUCl6", "space_group": "P-31c", "property": "band gap", "method": {"name": "HSE06, without phonons or spin–orbit coupling", "program": "dft", "known_error": "We have no test on such magnets, and in our tests on four magnetic dioxides of actinides HSE06 missed the measured gap by 0.3 eV on average."}, "notes": ["The least direct gap is taken within one spin.", "Spin–orbit coupling, which is left out, may narrow this gap.", "In our tests on 202 insulators with thallium, it took 0.15 eV off the gap in the median, and up to 1.0.", "The remaining notes are on the crystal's structure and ground state.", "The ground state's moments on uranium are the spins alone, without the orbital moments that spin–orbit coupling brings. The real moments on uranium, and their order, may be quite different, or they may vanish.", "r²SCAN+U can choose the wrong magnetic order, or give one to a crystal that really has none."], "caution": "Some of these results are doubtful; see the notes after them.", "values": {"band_gap_eV": 2.69, "gap_type": "indirect", "valence_top_at": "Γ", "conduction_bottom_at": "M", "least_direct_gap_eV": 2.74, "least_direct_gap_at": "Γ", "band_gap_with_spin_orbit_eV": null, "sizes_of_the_largest_moments_within_atomic_spheres_μB": {"U": 1.88}}, "structure": {"cell": {"a": 7.752, "c": 12.257}, "sites": [["Tl", "2b", 0, 0, 0], ["In", "2c", "1/3", "2/3", 0.25], ["U", "2d", "2/3", "1/3", 0.25], ["Cl", "12i", 0.0511, 0.3886, 0.6274]], "relaxed_in": "r²SCAN+U (U = 1 eV on uranium)", "starting_structure": "a calculated one from the Alexandria database"}, "ground_state": {"method": "r²SCAN+U", "program": "dft", "energy_above_hull_meV_per_atom": 76, "band_gap_eV": 1.48, "band_gap_with_spin_orbit_eV": 1.25, "magnetic_order": "ferromagnetic", "kind_of_order_is_decided_in_this_method": false}, "notes_on_the_results": {"notes": ["Both edges belong to the majority spin.", "HSE06's state is the lower of two that were found with the d or f orbitals filled differently, by 91 meV per atom.", "HSE06 with spin–orbit coupling isn't set up here for magnets. The change that the coupling makes in r²SCAN+U would leave a gap of 2.46 eV, but what it does to this partly filled shell there needn't hold in HSE06.", "The remaining notes are on the crystal's structure and ground state.", "The magnetic order is undecided, since the lowest states are too close to rank with confidence. The spins lie 7.6 Å or more apart and hardly couple, so they would be paramagnetic at all but the lowest temperatures.", "The gap depends on the order: in r²SCAN+U and on the same k-points, another state, with opposed spins and no net moment, has a gap that is 0.13 eV wider."]}, "run_times": {"this_property": ["HSE06 single point with band energies (18 atoms, 18 k-points, bands at 2 k-points, spin-polarised): 27 min on 16 vCPUs (Intel Xeon).", "HSE06 single point with band energies (18 atoms, 18 k-points, bands at 2 k-points, spin-polarised): 4.0 min on 32 vCPUs (Intel Xeon).", "PBEsol+U single point, 2 runs (18 atoms, 2×2×2 k-mesh, spin-polarised): 30 to 34 s each on 4 vCPUs (Intel Xeon).", "PBEsol+U search for the lowest filling of the orbitals (18 atoms, 2×2×2 k-mesh, spin-polarised, light settings): 2.3 min on 4 vCPUs (Intel Xeon).", "Together these used 9.6 vCPU-hours."]}}